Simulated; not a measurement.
{"formula": "Sr5CaTe6", "space_group": "C2/m", "property": "orbital make-up of the electronic states", "method": {"name": "r²SCAN+rVV10, with Löwdin's projections of the states", "program": "our DFT code", "known_error": "In our tests on 61 crystals, our DFT code and VASP agreed within 0.05 eV on a centre and 1 point on a share nine times in ten, but another choice of orbitals often changes a share by 10 to 60% of itself, and typically moves a centre by 0.1 eV, or by 0.3 for an early metal's d and 0.7 for a metal's p."}, "notes": ["Our DFT code projects the states on free atoms' orbitals, made orthogonal by Löwdin's method, and our own script averages over energy, so counts and shares are approximate.", "A shell's centre is the mean energy of the middle 80% of its filled states, over all its element's atoms, and its marks are the means around their 10% and 90% points. Its count includes its share of the bonds, so a formally empty shell has one too.", "Energies are from the valence-band top, and states are counted down to −17 eV. A shell may have gaps between its marks, so its centre is a mean and needn't be a level. Weight in a distant band can pull a mark far out, and the centre too.", "The shares of the highest filled and the lowest empty state are means over any states that are degenerate with them. Those within 0.3 eV can differ, since a flatter band nearby can outweigh that state.", "The rest of the states lies in shells that aren't named, such as most elements' outer s, or in no orbital, as between the atoms. Most metals' empty p shells aren't projected on, so their neighbours' counts and shares take in part of that weight.", "The empty d shells of Sr and Ca are projected on for the shares, and not for the counts.", "The d shells of Sr and Ca are wide enough to take in part of the neighbours' states, so their weight in the filled states can be too high.", "These states are calculated without spin–orbit coupling, which would split Te 5p.", "The remaining notes are on the crystal's structure and ground state.", "The gap in r²SCAN+rVV10 is typically 20 to 30% too narrow, by our tests.", "With spin–orbit coupling a gap in r²SCAN+rVV10 is usually too narrow, so it needn't be nearer the real one than the gap without."], "values": {"filled_shells": {"Te 5s": {"electrons_per_atom": 1.8, "centre_eV": -9.78, "lower_mark_eV": -10.0, "upper_mark_eV": -9.7}, "Te 5p": {"electrons_per_atom": 5.4, "centre_eV": -1.35, "lower_mark_eV": -2.3, "upper_mark_eV": -0.7}}, "shares_within_0.3_eV_of_the_valence_band_top_percent": {"Te 5p": 93, "Sr 4d": 5, "Ca 3d": 1, "the rest": 1}, "shares_within_0.3_eV_of_the_conduction_band_bottom_percent": {"Sr 4d": 81, "Ca 3d": 13, "Te 5p": 2, "the rest": 4}, "shares_of_the_highest_filled_state_percent": {"Te 5p": 99, "the rest": 1}, "shares_of_the_lowest_empty_state_percent": {"Sr 4d": 83, "Ca 3d": 13, "the rest": 3}}, "structure": {"cell": {"a": 8.102, "b": 14.033, "c": 8.101, "beta": 109.48}, "sites": [["Sr", "2a", 0, 0, 0], ["Sr", "4g", 0, 0.3318, 0], ["Sr", "4h", 0, 0.1662, 0.5], ["Ca", "2d", 0, 0.5, 0.5], ["Te", "4i", 0.2561, 0, 0.7462], ["Te", "8j", 0.2449, 0.3368, 0.7455]], "relaxed_in": "r²SCAN+rVV10", "starting_structure": "a calculated one from the Alexandria database"}, "ground_state": {"method": "r²SCAN+rVV10", "program": "our DFT code", "energy_above_hull_meV_per_atom": 6, "magnetic_order": "none"}, "run_times": {"this_property": ["Our DFT code, r²SCAN+rVV10 single point with density of states, 2 runs (12 atoms, 4×4×4 k-mesh, 648-point k-mesh for the density of states): 44 to 66 s each on 16 vCPUs (AMD EPYC).", "Of these, the runs added for the analysis of the shells (methods run: r²SCAN+rVV10) used 12 vCPU-minutes.", "Of these, the runs added for the analysis of the band edges (methods run: r²SCAN+rVV10) used 18 vCPU-minutes.", "A calculation may also rest on runs that weren't added for it."]}}